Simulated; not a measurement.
{"formula": "Te", "space_group": "C2/m", "property": "electric field gradients and quadrupole couplings", "method": {"name": "r²SCAN+rVV10", "program": "dft", "known_error": "In our tests on 74 crystals, 83 quadrupole couplings of various elements lay typically 10% from the measured ones, and within 25% four times in five, though small ones can be far off."}, "notes": ["The gradients are for atoms at rest. Vzz is the tensor's principal value of largest size. A site's number counts its element's sites in the structure's order.", "Spin–orbit coupling is left out, which can move the gradients at and beside Te. In our tests it moved some heavy elements' by next to nothing, and Bi's in Bi₂Se₃ by over half."], "structure": {"cell": {"a": 7.538, "b": 4.272, "c": 5.968, "beta": 90.81}, "sites": [["Te", "2a", 0, 0, 0], ["Te", "4i", 0.3119, 0, 0.3381]], "relaxed_in": "r²SCAN+rVV10", "starting_structure": "a calculated one from the Materials Project"}, "values": {"sites": {"Te1": {"Vzz_1e21_V_per_m2": 45.6, "asymmetry": 0.42, "Vzz_axis": "towards a neighbouring Te"}, "Te2": {"Vzz_1e21_V_per_m2": -25.7, "asymmetry": 0.37, "Vzz_axis": "at 84° to its shortest bond (to Te)"}}}, "ground_state": {"method": "r²SCAN+rVV10", "program": "dft", "energy_above_hull_meV_per_atom": 57, "magnetic_order": "none"}, "notes_on_the_results": {"notes": ["By Löwdin's projections, Te1's p orbital along the axis of Vzz holds 1.12 electrons, and the two across it 1.47 each on average; Te2's p orbital along the axis of Vzz holds 1.45 electrons, and the two across it 1.26 each on average. These counts move charge from anions to cations, so they compare only between sites with like neighbours, and to about 0.03 electron. They can explain a change of tens of percent in a gradient, but no smaller one.", "The remaining notes are on the crystal's structure and ground state.", "The crystal lies 57 meV per atom above another structure of this formula, a measured one (COD 9008580) in space group P3_221, whose strongest bonds, judged by their lengths, form chains.", "Spin–orbit coupling takes the ground state's density of states at the Fermi level from 0.16 to 0.20 per eV per atom."]}, "run_times": {"this_property": ["r²SCAN+rVV10 single point with electric field gradients, 2 runs (3 atoms): 9 s (4,332 k-points) and 31 s (10,816 k-points) on 16 vCPUs (AMD EPYC).", "r²SCAN+rVV10 single point (3 atoms, 2,560 k-points): 11 s on 16 vCPUs (AMD EPYC).", "Together these used 14 vCPU-minutes."]}}